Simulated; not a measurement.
{"formula": "AgCu2SiF8", "space_group": "P-1", "property": "magnetic ground state among collinear orders", "method": {"name": "r²SCAN+U (U = 3 eV on Cu)", "program": "dft", "known_error": "It can choose the wrong order, or give one to a crystal that really has none, and on three antiferromagnets of divalent Cu in our tests, r²SCAN with a U made the strongest coupling 1.3 to 1.9 times the measured one. Its competing phases and elements may have used any of our builds. Put on one zero, their energies agreed within 0.13 meV per atom in nine of ten, but about one magnetic run in fifty ended in another state."}, "notes": ["The moments are spins alone, and a site's is that within a sphere whose radius is about 0.4 of its atom's shortest bond.", "A label such as F4 counts that element's sites, in the structure's order.", "In our tests on five chlorides and bromides, the gap in r²SCAN with a U was up to 1.5 eV too narrow. We have tested no fluoride, whose gap may be several eV too narrow.", "Where Cu is beyond divalent, the gap and the moments can be false: r²SCAN with a U gave both to LaCuO₃, whose films are paramagnetic metals (Wang et al., arXiv:2504.07369, 2025)."], "caution": "Some of these results are doubtful; see the notes after them.", "structure": {"cell": {"a": 4.543, "b": 4.838, "c": 7.018, "alpha": 77.95, "beta": 81.84, "gamma": 82.25}, "sites": [["Ag", "1a", 0, 0, 0], ["Cu", "2i", 0.4165, 0.4803, 0.2262], ["Si", "1b", 0, 0, 0.5], ["F", "2i", 0.1794, 0.8096, 0.6882], ["F", "2i", 0.2477, 0.8479, 0.3375], ["F", "2i", 0.2205, 0.2649, 0.475], ["F", "2i", 0.3484, 0.3034, 0.997]], "relaxed_in": "r²SCAN+U (U = 3 eV on Cu)", "starting_structure": "a calculated one from the Alexandria database"}, "values": {"magnetic_order": "ferromagnetic", "kind_of_order_is_decided_in_this_method": false, "net_moment_μB_per_formula_unit": 1.0, "magnetisation_T": 0.079, "site_moments_μB": {"Cu": 0.41, "F4": 0.05}, "list_of_orders": [{"order": "parallel spins", "energy_meV_per_magnetic_atom": 0}, {"order": "spins opposed in none of the Cu–Cu pairs at 3.13 Å, all at 4.07 Å, none at 4.54 Å and none at 4.84 Å", "energy_meV_per_magnetic_atom": 0.4}, {"order": "spins opposed in none of the Cu–Cu pairs at 3.13 Å, all at 4.07 Å, all at 4.54 Å and none at 4.84 Å", "energy_meV_per_magnetic_atom": 1.0}, {"order": "spins opposed in none of the Cu–Cu pairs at 3.13 Å, all at 4.07 Å, all at 4.54 Å and all at 4.84 Å", "energy_meV_per_magnetic_atom": 1.9}, {"order": "spins opposed in all of the Cu–Cu pairs at 3.13 Å, all at 4.07 Å, none at 4.54 Å and all at 4.84 Å", "energy_meV_per_magnetic_atom": 36}]}, "ground_state": {"method": "r²SCAN+U", "program": "dft", "energy_above_hull_meV_per_atom": 94}, "notes_on_the_results": {"notes": ["By their coarse meshes of k-points, the list's energies can be several meV off.", "The magnetic order is undecided, since the lowest states are too close to rank with confidence. One of them has opposed spins and no net moment, and the values are for another.", "This is the lowest state found from 14 collinear starts. The list's distances and energies, per Cu, are from rougher runs with fewer k-points, on the structure relaxed from parallel spins. With the full k-points, and relaxed only where that promised a gain, the best other state lies 0.4 meV per Cu higher. The list leaves out further states, from +2.1 up.", "The electrons with a U may settle in several states, and this is the lowest that a search found in this cell."]}}